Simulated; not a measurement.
{"material": "amorphous SiO₂/largely crystalline HfO₂ with an oxide layer of 75% Zr and 25% Ti", "family": "dipole layers between amorphous silica and largely crystalline hafnia", "design": {"dopant": "Zr", "codopant": "Ti", "share": 25}, "added_cations_1e14_per_cm2": {"Ti": 1.81, "Zr": 5.44}, "method": "Learned potentials made this structure. NEP89 quenched the two films, and PET-MAD relaxed them, and then, with every mass set to 25 u, melted the middle of the stack at 5000 K, held it at 3200 K for 4.5 ps, cooled it to 1400 K in 9 ps and then to 100 K, and relaxed it. r²SCAN at 500 eV (PAW, Γ point, dipole correction) then relaxed it for up to 12 steps, towards 0.12 eV/Å. Atoms tagged 0 stayed where the potentials put them, and those tagged 2 moved as one body. The undoped stacks' and crystalline oxides' values were calculated beforehand in the DFT code, with the same PAW files. A threshold shift is the vacuum step of a blank, which is the same stack with a layer of HfO₂, less this stack's.", "check_against_measurements": "This method missed its check: for six elements, differences between mean shifts were 0.32 V off, where 0.25 was allowed and predicting no change gives 0.44. That supports a large change's direction, and not its size. The other quantities are unchecked. Measured with Ti alone, in other stacks: about +0.25 V for 1 nm of its oxide (Maeng et al., Applied Physics Letters 96, 082905, 2010). No measured shift was compared for Zr.", "limits": "There is no silicon channel, gate metal or fixed charge, and the layer was put at the interface by hand. The potentials have no explicit long-range electrostatics. PET-MAD's energies favour large dipoles more than r²SCAN's do, so it probably exaggerates differences between layers. The slab's free faces can set its gap. The melt's height is fixed by an assumed volume for each oxide, which the added thickness mostly repeats.", "note": "This is one small glass. Its step scatters from glass to glass by 0.6 to 1.2 V, depending on the layer, so only the mean of many is a prediction. A state's shares are as the DFT code divides it among the atoms, and another division would give other shares.", "zero_of_the_shifts": "The blank only adds HfO₂ to HfO₂, which should shift nothing, yet its vacuum step lies 0.26 ± 0.05 V from that of the stack with no layer, for an unknown cause. So the zero of these shifts is unsure by about that much, and those from the blank were mostly more negative than the measured ones. This layer's mean shift is negative from the blank and positive from the stack with no layer, so the calculation doesn't show which way it moves a threshold.", "threshold_shift_of_all_cells_V": {"mean": -0.047, "standard_error": 0.061, "cells": 127, "mean_from_the_stack_with_no_layer": 0.218}, "r2SCAN": {"vacuum_step_hafnia_less_silica_eV": -0.903, "slab_gap_eV": 2.931, "highest_filled_state_shares": {"O": 0.95, "Si": 0.0, "Hf": 0.05, "Zr": 0.0, "Ti": 0.0}, "lowest_empty_state_shares": {"O": 0.22, "Si": 0.01, "Hf": 0.04, "Zr": 0.04, "Ti": 0.69}, "threshold_shift_V": -0.793, "largest_force_left_eV_per_angstrom": 0.09, "dopants": {"Ti": {"effective_coordination_number": 4.32, "oxygen_bond_angstrom": 1.858, "share_of_its_oxygens_on_Si": 0.33, "share_of_its_oxygens_on_Hf": 0.44}, "Zr": {"effective_coordination_number": 5.35, "oxygen_bond_angstrom": 2.089, "share_of_its_oxygens_on_Si": 0.36, "share_of_its_oxygens_on_Hf": 0.52}}, "Si_O_Si_bridges": 39, "oxygens_on_one_Si": 18, "O_O_bonds": 0}, "structure_from_the_learned_potentials": {"cell_angstrom": [10.5, 10.5, 29.0], "elements": "O O O O O Si Si O O O O O O O Si O O Si O O O Si Si Si Si O O Si O O O Si O Si O O O O O O O Si O O O Si O Si O O Si Si O O Si O Si O O Si Si O O O Si O Si O O Si O Si O O O O Hf Hf O Hf Hf O O O O O O O O Hf O O Hf Hf O Hf O Hf Hf O O O Hf O Hf Hf O Hf O Hf O O O O Hf O Hf Hf O Hf O Hf O Hf O O O O O O O O O O O O O O O Hf Hf Hf O O O Zr O O O O Ti O O Zr Ti Zr O Zr O Zr O O O O Zr O O O", "tags": "000100001100000111100001011101001111100100100110101111101101001110011110211212212211111222212122211111211222112122121222111211122212112221212112111111111111111111111111", "positions_angstrom": [[8.595, 2.858, 5.231], [7.49, 2.323, 7.541], [4.572, 2.184, 7.826], [3.992, 3.844, 12.186], [8.938, 7.068, 8.483], [7.246, 3.088, 6.132], [4.482, 1.883, 6.236], [7.182, 4.684, 6.415], [9.999, 2.183, 13.382], [4.652, 0.256, 9.595], [0.291, 10.341, 7.896], [3.583, 8.041, 5.779], [9.866, 8.601, 6.19], [5.073, 6.066, 6.343], [10.054, 2.414, 5.833], [9.559, 7.698, 12.384], [10.153, 4.132, 11.614], [4.55, 1.878, 9.435], [3.044, 2.273, 10.001], [5.875, 2.416, 5.552], [7.478, 7.368, 6.381], [3.532, 6.531, 6.383], [8.811, 2.454, 8.463], [4.173, 8.062, 12.041], [6.568, 6.095, 6.918], [9.041, 3.753, 9.35], [2.122, 10.384, 10.248], [3.528, 5.28, 11.603], [2.935, 6.519, 7.904], [3.387, 5.128, 10.007], [10.207, 0.818, 5.495], [3.209, 9.513, 6.367], [3.837, 7.46, 15.484], [7.679, 1.936, 15.934], [8.39, 9.961, 12.442], [0.426, 1.774, 10.959], [8.914, 1.12, 9.337], [2.65, 5.409, 5.57], [6.499, 6.269, 8.539], [5.767, 2.544, 10.334], [4.184, 0.282, 5.991], [2.167, 3.931, 6.111], [0.788, 5.426, 9.526], [8.343, 9.506, 8.008], [10.048, 2.59, 7.443], [7.754, 6.78, 9.552], [2.214, 5.725, 12.412], [9.527, 10.202, 8.905], [8.603, 5.815, 10.53], [0.786, 3.398, 5.407], [5.194, 7.61, 16.307], [2.012, 1.366, 10.91], [9.786, 9.351, 10.26], [3.802, 8.438, 10.498], [9.884, 4.871, 10.181], [2.064, 4.099, 7.745], [3.422, 9.69, 9.534], [5.949, 8.989, 15.721], [1.741, 9.798, 5.771], [9.75, 2.576, 11.808], [8.673, 8.107, 7.214], [3.147, 9.31, 7.969], [4.621, 6.47, 12.003], [5.351, 8.999, 12.652], [8.784, 8.745, 11.402], [3.262, 2.797, 5.706], [2.335, 5.307, 8.816], [7.518, 8.065, 10.558], [5.616, 1.497, 12.747], [6.517, 2.561, 11.823], [8.144, 2.226, 11.622], [0.245, 10.005, 6.306], [3.994, 2.62, 23.702], [4.739, 4.624, 17.829], [2.394, 7.484, 18.588], [1.552, 2.619, 23.763], [7.565, 9.667, 16.724], [2.701, 4.368, 23.337], [9.202, 7.868, 21.748], [1.275, 9.295, 18.517], [0.113, 6.118, 22.238], [9.242, 9.623, 23.699], [8.913, 9.074, 15.281], [4.958, 6.047, 20.009], [1.017, 7.501, 14.714], [4.093, 10.386, 17.775], [3.935, 2.258, 15.236], [9.242, 2.623, 23.701], [6.8, 2.62, 23.756], [2.7, 0.868, 23.336], [6.481, 0.871, 21.938], [7.827, 6.313, 19.659], [7.947, 4.37, 23.33], [3.938, 4.01, 19.686], [1.552, 9.617, 23.761], [0.115, 2.62, 22.232], [9.204, 0.876, 21.745], [1.18, 2.744, 18.676], [3.896, 0.866, 19.607], [5.153, 7.704, 17.935], [1.501, 2.717, 16.478], [1.72, 9.61, 16.36], [2.701, 7.867, 23.338], [7.082, 3.373, 15.583], [9.298, 0.245, 14.01], [5.363, 6.121, 22.228], [6.477, 4.371, 21.939], [7.948, 7.869, 23.33], [1.985, 5.418, 16.17], [6.327, 5.78, 18.362], [3.954, 0.871, 21.751], [7.256, 0.716, 14.801], [6.801, 6.121, 23.754], [3.994, 9.623, 23.708], [9.155, 7.854, 19.601], [3.952, 7.874, 21.751], [4.071, 8.12, 19.642], [7.95, 0.871, 23.328], [1.229, 0.869, 21.947], [0.116, 9.618, 22.232], [10.413, 6.112, 19.958], [9.041, 4.473, 19.578], [2.542, 2.496, 20.155], [5.363, 2.62, 22.229], [3.59, 10.324, 14.724], [7.57, 6.42, 14.046], [10.264, 4.386, 17.891], [1.227, 4.371, 21.951], [1.554, 6.118, 23.769], [3.997, 6.121, 23.705], [10.423, 9.405, 19.996], [6.802, 9.621, 23.756], [0.662, 10.146, 13.856], [5.169, 2.501, 20.098], [9.199, 4.376, 21.746], [3.95, 4.374, 21.748], [9.242, 6.12, 23.71], [10.225, 2.828, 20.015], [1.229, 7.864, 21.95], [2.938, 0.82, 16.56], [5.363, 9.621, 22.233], [5.43, 10.414, 13.963], [6.244, 6.322, 16.286], [6.479, 7.871, 21.939], [7.338, 1.077, 17.259], [0.164, 3.42, 15.07], [9.948, 5.205, 14.801], [4.323, 4.877, 14.771], [7.861, 8.748, 18.349], [10.375, 7.766, 17.893], [1.967, 9.153, 14.566], [2.251, 4.576, 18.663], [1.431, 0.794, 18.202], [2.604, 6.229, 14.317], [3.346, 2.731, 13.452], [3.411, 3.914, 16.476], [3.554, 2.369, 17.909], [6.394, 4.898, 14.437], [9.309, 1.844, 15.708], [1.021, 6.061, 17.929], [6.562, 3.93, 12.705], [2.936, 8.176, 13.113], [5.2, 9.708, 20.127], [2.678, 9.635, 19.922], [9.396, 7.107, 14.243], [2.587, 1.427, 12.442], [1.916, 3.662, 14.052], [7.427, 4.141, 18.506]]}, "structure_after_r2SCAN": {"cell_angstrom": [10.5, 10.5, 29.0], "elements": "O O O O O Si Si O O O O O O O Si O O Si O O O Si Si Si Si O O Si O O O Si O Si O O O O O O O Si O O O Si O Si O O Si Si O O Si O Si O O Si Si O O O Si O Si O O Si O Si O O O O Hf Hf O Hf Hf O O O O O O O O Hf O O Hf Hf O Hf O Hf Hf O O O Hf O Hf Hf O Hf O Hf O O O O Hf O Hf Hf O Hf O Hf O Hf O O O O O O O O O O O O O O O Hf Hf Hf O O O Zr O O O O Ti O O Zr Ti Zr O Zr O Zr O O O O Zr O O O", "tags": "000100001100000111100001011101001111100100100110101111101101001110011110211212212211111222212122211111211222112122121222111211122212112221212112111111111111111111111111", "positions_angstrom": [[8.595, 2.858, 5.231], [7.49, 2.323, 7.541], [4.572, 2.184, 7.826], [4.131, 3.68, 12.006], [8.938, 7.068, 8.483], [7.246, 3.088, 6.132], [4.482, 1.883, 6.236], [7.182, 4.684, 6.415], [10.119, 2.13, 13.384], [4.722, 0.172, 9.564], [0.291, 10.341, 7.896], [3.583, 8.041, 5.779], [9.866, 8.601, 6.19], [5.073, 6.066, 6.343], [10.054, 2.414, 5.833], [9.643, 7.662, 12.323], [10.207, 4.074, 11.589], [4.615, 1.792, 9.403], [3.108, 2.161, 9.972], [5.875, 2.416, 5.552], [7.478, 7.368, 6.381], [3.532, 6.531, 6.383], [8.811, 2.454, 8.463], [4.293, 7.895, 11.894], [6.568, 6.095, 6.918], [9.042, 3.76, 9.334], [2.2, 10.264, 10.278], [3.667, 5.122, 11.467], [2.935, 6.519, 7.904], [3.482, 5.021, 9.88], [10.207, 0.818, 5.495], [3.209, 9.513, 6.367], [3.995, 7.154, 15.275], [7.733, 1.828, 15.884], [8.376, 9.879, 12.467], [0.513, 1.713, 10.928], [8.922, 1.12, 9.325], [2.65, 5.409, 5.57], [6.499, 6.269, 8.539], [5.898, 2.427, 10.218], [4.184, 0.282, 5.991], [2.167, 3.931, 6.111], [0.814, 5.427, 9.544], [8.343, 9.506, 8.008], [10.048, 2.59, 7.443], [7.766, 6.755, 9.555], [2.331, 5.537, 12.242], [9.527, 10.202, 8.905], [8.63, 5.793, 10.527], [0.786, 3.398, 5.407], [5.362, 7.365, 16.062], [2.082, 1.264, 10.883], [9.784, 9.357, 10.259], [3.904, 8.296, 10.368], [9.907, 4.844, 10.183], [2.064, 4.099, 7.745], [3.489, 9.611, 9.518], [6.089, 8.747, 15.486], [1.741, 9.798, 5.771], [9.866, 2.508, 11.812], [8.673, 8.107, 7.214], [3.147, 9.31, 7.969], [4.754, 6.309, 11.87], [5.462, 8.834, 12.494], [8.804, 8.704, 11.397], [3.262, 2.797, 5.706], [2.335, 5.307, 8.816], [7.533, 8.032, 10.558], [5.785, 1.33, 12.594], [6.65, 2.413, 11.698], [8.283, 2.101, 11.601], [0.245, 10.005, 6.306], [4.185, 2.221, 23.392], [4.913, 4.31, 17.534], [2.55, 7.13, 18.293], [1.743, 2.22, 23.452], [7.575, 9.545, 16.625], [2.892, 3.97, 23.027], [9.392, 7.469, 21.438], [1.443, 8.944, 18.213], [0.304, 5.719, 21.928], [9.433, 9.225, 23.388], [9.003, 9.012, 15.251], [5.161, 5.662, 19.711], [1.117, 7.313, 14.498], [4.387, 10.138, 17.425], [4.087, 2.014, 15.017], [9.432, 2.224, 23.391], [6.991, 2.222, 23.445], [2.891, 0.469, 23.026], [6.672, 0.472, 21.627], [8.028, 5.951, 19.306], [8.138, 3.971, 23.019], [4.135, 3.627, 19.384], [1.743, 9.218, 23.451], [0.306, 2.221, 21.922], [9.395, 0.478, 21.434], [1.388, 2.37, 18.427], [4.116, 0.508, 19.306], [5.331, 7.41, 17.688], [1.697, 2.376, 16.267], [1.9, 9.32, 16.109], [2.892, 7.468, 23.028], [7.143, 3.235, 15.403], [9.382, 0.185, 13.977], [5.554, 5.722, 21.918], [6.668, 3.972, 21.628], [8.139, 7.471, 23.02], [2.011, 5.112, 15.952], [6.495, 5.443, 18.062], [4.144, 0.472, 21.44], [7.327, 0.597, 14.756], [6.992, 5.722, 23.444], [4.185, 9.224, 23.398], [9.302, 7.527, 19.3], [4.143, 7.476, 21.441], [4.228, 7.746, 19.37], [8.141, 0.472, 23.018], [1.42, 0.471, 21.636], [0.307, 9.219, 21.921], [10.585, 5.708, 19.64], [9.197, 4.079, 19.259], [2.74, 2.125, 19.897], [5.554, 2.221, 21.919], [3.716, 10.08, 14.468], [7.647, 6.341, 13.821], [10.41, 3.993, 17.503], [1.418, 3.972, 21.641], [1.745, 5.719, 23.459], [4.188, 5.722, 23.395], [10.624, 9.026, 19.711], [6.993, 9.222, 23.446], [0.697, 10.0, 13.695], [5.376, 2.126, 19.794], [9.39, 3.978, 21.436], [4.141, 3.976, 21.438], [9.433, 5.721, 23.399], [10.384, 2.451, 19.696], [1.42, 7.466, 21.639], [3.118, 0.538, 16.295], [5.554, 9.222, 21.922], [5.579, 10.251, 13.791], [6.42, 6.08, 16.041], [6.67, 7.473, 21.629], [7.379, 0.951, 17.195], [0.244, 3.379, 15.156], [9.947, 5.116, 14.742], [4.428, 4.614, 14.553], [8.015, 8.526, 18.16], [10.505, 7.424, 17.598], [2.038, 8.966, 14.288], [2.423, 4.23, 18.399], [1.672, 0.441, 17.956], [2.669, 6.001, 14.153], [3.432, 2.665, 13.337], [3.531, 3.642, 16.25], [3.738, 2.079, 17.671], [6.518, 4.761, 14.218], [9.37, 1.75, 15.679], [1.149, 5.731, 17.74], [6.673, 3.819, 12.501], [3.025, 7.977, 12.919], [5.382, 9.318, 19.814], [2.884, 9.279, 19.572], [9.443, 7.027, 14.174], [2.657, 1.321, 12.408], [2.01, 3.569, 13.977], [7.585, 3.776, 18.192]]}, "run_times": ["melt and quench of 2 cells with the learned potential PET-MAD, 64 runs (168 atoms): 2,771 to 4,837 s each on 4 vCPUs (AMD EPYC, Intel Xeon).", "r²SCAN relaxation, 128 runs (168 atoms): 106 to 725 s each on 16 vCPUs (AMD EPYC, Intel Xeon).", "HSE06 single point, 4 runs (168 atoms): 511 to 561 s each on 16 vCPUs (AMD EPYC)."]}